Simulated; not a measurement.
{"formula": "Ca2NH", "space_group": "Fd-3m", "property": "spin–orbit splittings at the band edges", "method": {"name": "r²SCAN with spin–orbit coupling", "program": "dft", "known_error": "In our tests on 11 semiconductors with no atom heavier than tellurium, r²SCAN's split-off energies were typically 5% under the measured ones (in Carrier and Wei, arXiv:cond-mat/0403409), while its gaps are usually too narrow, and its spin splittings have had only one test against measurement (Sakano et al., arXiv:1205.3005)."}, "notes": ["The bands, and so the gap, were made self-consistent with spin–orbit coupling, with no atom moved.", "The crystal has an inversion, which with time reversal keeps every level twofold, so no band's spins are split.", "The remaining notes are on the crystal's structure and ground state.", "The gap in r²SCAN is typically 20 to 30% too narrow, by our tests."], "structure": {"origin_choice": 2, "cell": {"a": 10.061}, "sites": [["Ca", "32e", 0.238, 0.238, 0.238], ["N", "16c", 0, 0, 0], ["H", "16d", 0.5, 0.5, 0.5]], "relaxed_in": "r²SCAN", "starting_structure": "a measured one, of the deuterated compound, from the Crystallography Open Database"}, "values": {"r²SCAN_gap_without_the_coupling_eV": 1.92, "r²SCAN_gap_with_the_coupling_eV": 1.92, "valence_top_at": "L", "conduction_bottom_at": "Γ", "valence_spin_splitting_meV": 0, "valence_spin_splitting_coefficient_α_eV_Å": 0, "conduction_spin_splitting_meV": 0, "conduction_spin_splitting_coefficient_α_eV_Å": 0}, "ground_state": {"method": "r²SCAN", "program": "dft", "energy_above_hull_meV_per_atom": 0, "magnetic_order": "none"}, "notes_on_the_results": {"notes": ["Without the coupling, neither edge is a threefold level that lies clear of the other bands, so no split-off energy is given."]}, "run_times": {"this_property": ["r²SCAN+SOC single point with band energies (16 atoms, 4×4×4 k-mesh, with a search for the band edges over many further k-points): 8 s on 16 vCPUs (AMD EPYC)."]}}